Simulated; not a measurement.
{"fragment": "SiHCl3", "formula": "SiHCl3", "covered_by": "CH3O*, 12 in the cell, or 7.9 a nm²", "face": "TaSi₂(10-12)", "about": "Part of a network of reactions for the thermal atomic layer deposition of TaSi2 on itself. The slab was cut from the crystal at rev-vdW-DF2's lattice (a = 4.800, c = 6.586 Å), and is 7.6 Å thick, with its lowest 52% of atoms held and Si outermost. In rev-vdW-DF2 it had the lowest surface energy of 24 endings of 6 low-index faces that aren't polar, each in its smallest cell, at chemical potentials midway between those of the film's equilibria with its two neighbouring solids. In rev-vdW-DF2's tests of this slab with Cl, CO and an adatom, a finer k-mesh than the energies' moved an energy of adsorption by up to 0.009 eV (0.6%), a wider cell (where the site was the same) by 0.01 eV (0.7%), and more held layers by 0.06 eV (3.8%), where the percentages are of those energies' mean size.", "method": "Plane-wave PAW DFT in our DFT code. rev-vdW-DF2 made the structures and vibrations, from starts that learned potentials proposed, and r²SCAN+rVV10, optB88-vdW and RPBE are single points on those structures. optB88-vdW is close kin to rev-vdW-DF2, so their agreement shows little. RPBE has no dispersion, so it binds large fragments too weakly, to the slab and to each other. A star marks what is adsorbed. Energies are electronic, with no zero-point energy unless they say so. PET-MAD ran with D3 dispersion. The slab is Ta27Si60, with its lowest 45 atoms held, in a cell of 1.53 nm² by 30 Å, with a dipole correction. Its k-mesh is 2×2 shifted for structures and 3×3 shifted for energies, which are extrapolated from a Gaussian smearing of 0.2 eV. Each energy had a search for lower electronic states. rev-vdW-DF2's also tested for a magnet, and the other methods have spin only where it found one. In a bond or a structure the slab's atoms are marked (s) and the layer's (l), and z is from the slab's highest atom under the layer alone. Atoms count as bonded within 1.22 times the sum of their covalent radii plus 0.1 Å, and hollows of different stacking aren't told apart. Wavenumbers are with the slab held still, so by the reduced mass the stretch of a bond to one of its atoms is too low, by up to about half where that atom is much the lighter. The layer is held still too, so the stretch of a heavy atom's bond to one of its light atoms can be several times too low. The layer's copies are spectators, and whatever the equation names is added to them. Every structure has that same count, which stay whole on the slab but are arranged anew, and its energy is taken against the layer alone, as its own search arranged it, which needn't be the lowest way. What is added can squeeze the spectators into the rest of a small cell, which can cost more than on a wide face at this coverage. Only a metal atom that is added, bare or in a complex, may bond to spectators, and not if one of its ligands is their like. Any other bond to one counts as another species, and so as another step. Whether such a layer would form, or last at a process's temperature, isn't tested here.", "the_layer_alone_in_rev-vdW-DF2": {"copies_by_their_bonds": {"O to 1 Si and 1 Ta": 7, "O to 1 Si": 5}, "it_rebuilds_the_face": "It moves atoms of the slab by up to about 1.5 Å."}, "known_errors": ["Against 9 binding energies of H, O and small molecules on Ru, Rh and Ir, derived from measurements, the mean absolute error was 0.33 eV (29% of the mean size) in rev-vdW-DF2, 0.49 (43%) in r²SCAN+rVV10, 0.33 (29%) in optB88-vdW and 0.29 (25%) in RPBE. In rev-vdW-DF2, all of them were too strong. RPBE's error is mostly that of NH₃ and two alkanes, which it binds too weakly or not at all. In rev-vdW-DF2, 7 differences between them of over 0.2 eV (0.61 on average) were 25% off, and 100% had the right sign. So rev-vdW-DF2 missed our pass mark (0.2 eV and 25%, with differences under 50% off and 85% right in sign). Trends between faces are barely tested. No measured case had a halogen, a precursor or a large ligand, or was on Mo or a compound.", "That check is of clean faces. Among spectators only two values were checked, water's binding among O on Ru and CO's barrier to burning among O on Rh (with 0.44 of a layer, against the measured 0.5), and the mean absolute error was 0.18 eV (20% of the mean size) in rev-vdW-DF2, 0.33 (37%) in r²SCAN+rVV10, 0.18 (21%) in optB88-vdW and 0.27 (30%) in RPBE. These are too few for a pass.", "A lower arrangement may exist. A fragment that is no step's reactant has seldom had such a start.", "Of 161 random states and tops on covered faces, a search twice as long from another seed found one lower by over 0.1 eV for 29 (18%), by 1.12 eV at most, and only a higher one for 25. It found one for 1 of the 2 that had none.", "In 14 random cases with no spin in the narrower cells, VASP's r²SCAN+rVV10 gave the saddles' heights over their two ends within 0.008 eV of this program's on average (1.0% of their mean size), and 0.04 eV at worst."], "search": "The learned potential PET-MAD relaxed 112 starts, and then 64 changes to the lowest. The starts brought the free molecule down onto the layer or into a hole in it, or took its poses from the clean face, so a lower form may lie behind a barrier. One more had DFT's state on the clean face, held while the spectators settled. Some were set aside, as one of the slab's atoms left its site (10 starts); a spectator broke up (2 starts); it bonded to a spectator (2 starts); two spectators came within bonding distance (1 start); it broke up (1 start). Another learned potential relaxed the lowest again. DFT relaxed 6 of the proposed structures.", "reaction": "SiHCl3(g) → SiHCl3*", "its_energy_eV": {"covered": {"rev-vdW-DF2": -0.48, "r²SCAN+rVV10": -0.5, "optB88-vdW": -0.65, "RPBE": 0.23, "range": "0.88 eV, 189% of their mean size (0.17 eV without RPBE)", "signs": "differ, but only by RPBE's"}}, "in_rev-vdW-DF2": {"bonded": "it lies clear of the slab", "bonds_to_the_slab_Å": "none, and the nearest contact is 3.24 Å", "own_bonds_Å": {"Cl1–Si2": 2.05, "Si2–H3": 1.48, "Si2–Cl4": 2.06, "Si2–Cl5": 2.05}, "bader_charge_e": -0.02, "bader_charges_e": {"Cl1": -0.73, "Si2": 2.78, "H3": -0.6, "Cl4": -0.73, "Cl5": -0.73}, "work_function_eV": {"the_layer_alone": 2.8, "with_it": 3.08}, "wavenumbers_cm-1": "13 20 31 40 45 66 163 168 234 457 551 558 745 796 2195", "to_the_nearest_spectators_Å": ["H3–H(l) 2.21", "Cl4–H(l) 3.15", "Cl5–H(l) 3.20"], "structure_Å": "Cl1 0.00 0.00 3.99; Si2 1.97 -0.02 3.41; H3 2.07 0.01 1.93; Cl4 2.84 -1.73 4.13; Cl5 2.93 1.59 4.25; H(l) 3.82 1.14 1.18; H(l) 4.19 -3.51 1.92; H(l) 1.84 3.83 2.25"}, "notes": ["So that value says nothing of the layer's effect, and isn't given."], "doubts": ["Some of these results are doubtful; see the notes after them."], "notes_on_the_results": {"doubts": ["SiHCl3*, with the layer, moves an atom of the slab by about 1.95 Å, so it doesn't simply lie on the face as that was cut.", "In rev-vdW-DF2 1 of 6 starts of SiHCl3* didn't stay as they were. The lowest of those moved an atom of the surface by 2.1 Å, 0.49 eV above the given state."]}, "run_times": ["a search for a fragment's layers with the learned potential PET-MAD (197 atoms): 11,168 s on 16 vCPUs (AMD EPYC).", "anneals by molecular dynamics, and relaxations with a learned potential, and not DFT (147 atoms): 72 s on one shared H100.", "relaxations with a learned potential, and not DFT, 2 runs (147 to 152 atoms): 3 to 4 s each on one shared H100.", "rev-vdW-DF2 relaxation of a slab in our DFT code, 11 runs (147 to 152 atoms): 308 to 1,334 s each on 16 vCPUs (AMD EPYC, Intel Xeon).", "rev-vdW-DF2 single point on a slab in our DFT code, with a search for lower electronic states, 6 runs (147 to 152 atoms): 50 to 894 s each on 16 vCPUs (AMD EPYC, Intel Xeon).", "a search for a fragment's poses with the learned potential PET-MAD (92 atoms): 491 s on 16 vCPUs (AMD EPYC).", "a search for a fragment's poses among spectators with the learned potential PET-MAD (152 atoms): 1,493 s on 16 vCPUs (AMD EPYC).", "a search for spectators' places around a held fragment with the learned potential PET-MAD (152 atoms): 771 s on 16 vCPUs (Intel Xeon).", "r²SCAN+rVV10 single point on a slab in our DFT code, with a search for lower electronic states, 3 runs (147 to 152 atoms): 286 to 468 s each on 16 vCPUs (AMD EPYC, Intel Xeon).", "optB88-vdW single point on a slab in our DFT code, with a search for lower electronic states, 3 runs (147 to 152 atoms): 93 to 235 s each on 16 vCPUs (AMD EPYC, Intel Xeon).", "RPBE single point on a slab in our DFT code, with a search for lower electronic states, 3 runs (147 to 152 atoms): 75 to 119 s each on 16 vCPUs (AMD EPYC, Intel Xeon).", "rev-vdW-DF2 force constants of an adsorbate by finite differences in our DFT code (152 atoms): 3,076 s on 16 vCPUs (Intel Xeon)."]}